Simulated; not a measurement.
{"formula": "La6CoGa3", "space_group": "P2_1/c", "property": "Bader charges", "method": {"name": "r²SCAN, with Bader's analysis of the density", "program": "our DFT code", "known_error": "In our tests on over 100 crystals, our DFT code's and VASP's mean charges of an element differed by 0.01 e in the median, and by about 0.3 e at most, in perchlorates, where our DFT code's match a calculation with all the electrons."}, "notes": ["Sites are numbered by element in the order of the structure's list, and are given only where an element's atoms differ by 0.05 e or more.", "A Bader charge is not an oxidation state: in a salt it's usually smaller, and in an alloy it also counts how the atoms share the space.", "Our own script averages the atoms' charges, and gives any maximum of the density on a bond between two like atoms of a non-metal or metalloid to those atoms.", "Electrons between the atoms, as in an electride, count as an atom's unless the density has a maximum there.", "The remaining notes are on the crystal's structure and ground state.", "r²SCAN puts the magnetic metals Cr, Fe and Co too low in energy beside many of their compounds, so one that has been made can seem unstable, most of all where that element is among its competing phases."], "values": {"mean_charges_e": {"La": 1.01, "Co": -1.54, "Ga": -1.5}, "charges_of_unlike_sites_e": {"La1": 1.02, "La2": 1.02, "La3": 0.97, "Ga1": -1.45, "Ga2": -1.52}, "mean_basin_volumes_Å3": {"La": 26.2, "Co": 22.9, "Ga": 33.2}}, "structure": {"cell": {"a": 5.449, "b": 9.3, "c": 12.3, "beta": 116.31}, "sites": [["La", "4e", 0.0405, 0.176, 0.5461], ["La", "4e", 0.2353, 0.5015, 0.7295], ["La", "4e", 0.4278, 0.1593, 0.9423], ["Co", "2a", 0, 0, 0], ["Ga", "2d", 0.5, 0, 0.5], ["Ga", "4e", 0.2467, 0.6646, 0.2516]], "relaxed_in": "r²SCAN", "starting_structure": "a calculated one from the Alexandria database"}, "ground_state": {"method": "r²SCAN", "program": "our DFT code", "energy_above_hull_meV_per_atom": 100, "magnetic_order": "none"}, "run_times": {"this_property": ["Our DFT code, r²SCAN single point with Bader charges (20 atoms, 168 k-points): 74 s on 16 vCPUs (Intel Xeon)."]}}